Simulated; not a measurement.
{"formula": "FeAgZn6", "space_group": "P4/mmm", "property": "plasma frequency and Fermi velocity", "method": {"name": "r²SCAN", "program": "The DFT code and BoltzTraP2 26.3.1", "known_error": "In our tests on 28 metals, its plasma frequencies missed the measured ones by 13% in the median and were mostly too high, most of all in the magnets Fe and FeSn, at 1.7 and 2.6 times the measured."}, "notes": ["BoltzTraP2 interpolated the bands from 598 irreducible k-points. The sums over the Fermi surface are at 300 K, without spin–orbit coupling. The plasma frequency is Drude's, unscreened. All electrons are taken to have one mean free path λ, which isn't calculated. Correlations that make electrons heavier are left out.", "These are the figures of the magnetic order that is given, and can change much with that order.", "The remaining notes are on the crystal's structure and ground state.", "r²SCAN puts the magnetic metals Cr, Fe and Co too low in energy beside many of their compounds, so one that has been made can seem unstable, most of all where that element is among its competing phases.", "r²SCAN can give a metal moments that are too large, or that the real one lacks, and can choose the wrong order."], "values": {"plasma_frequency_eV": 4.64, "rms_fermi_velocity_1e5_m_per_s": 5.76, "resistivity_times_mean_free_path_1e-16_ohm_m2": 15.2, "lowest_plasma_frequency_eV": 2.79, "highest_plasma_frequency_eV": 5.33, "resistivity_times_mean_free_path_along_best_axis_1e-16_ohm_m2": 12.0, "resistivity_times_mean_free_path_along_worst_axis_1e-16_ohm_m2": 31.6}, "structure": {"cell": {"a": 3.826, "c": 7.634}, "sites": [["Fe", "1a", 0, 0, 0], ["Ag", "1b", 0, 0, 0.5], ["Zn", "1c", 0.5, 0.5, 0], ["Zn", "1d", 0.5, 0.5, 0.5], ["Zn", "4i", 0, 0.5, 0.238]], "relaxed_in": "r²SCAN", "starting_structure": "a calculated one from the Alexandria database"}, "ground_state": {"method": "r²SCAN", "program": "dft", "energy_above_hull_meV_per_atom": 36, "magnetic_order": "antiferromagnetic"}, "notes_on_the_results": {"notes": ["The plasma frequency is 5.33 eV in the ab plane and 2.79 along c, with a root mean square of 4.64. On their own k-mesh, these sums have 0.35 states per eV and atom at the Fermi level.", "The resistivity times λ is 12.0 × 10⁻¹⁶ Ω m² in the ab plane and 31.6 along c, with a harmonic mean of 15.2."]}, "run_times": {"this_property": ["r²SCAN single point with band energies, 7 runs (16 atoms, 392 k-points, spin-polarised): from 23 s (bands at 45 k-points) to 94 s (bands at 598 k-points) on 16 vCPUs (AMD EPYC), summing to 7.0 min.", "BoltzTraP2, band interpolation and Boltzmann transport, 4 runs (16 atoms, 16 bands): from 19 s (45 irreducible k-points) to 29 s (598 irreducible k-points) on 4 vCPUs (AMD EPYC), summing to 91 s.", "Together these used 2.0 vCPU-hours."]}}